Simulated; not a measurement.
{"title": "A matched pair for the selective deposition of Mo: Mo(NtBu)₂(NMe₂)₂, with pyridine as the inhibitor, on Mo(110) and on SiO₂", "precursor": "Mo(NtBu)₂(NMe₂)₂ [bis(tert-butylimido)bis(dimethylamido)molybdenum]", "inhibitor": "pyridine", "co-reactant": "H₂ [hydrogen]", "series": ["Selective deposition: each precursor, after pyridine, on two surfaces. The first is bare Mo(110), and the second is amorphous SiO₂ with 4.1 OH per nm²", "Selective deposition: Mo(NtBu)₂(NMe₂)₂ [bis(tert-butylimido)bis(dimethylamido)molybdenum], after each inhibitor, on two surfaces. The first is bare Mo(110), and the second is amorphous SiO₂ with 4.1 OH per nm²"], "method": "Plane-wave PAW DFT, on periodic slabs. Learned potentials quenched any glass and proposed the poses and paths, and r²SCAN+rVV10 refined the lowest, so it gives the structures, bond lengths and charges. The other functionals' energies are single points on those structures, with hybrids only where the slab has a gap. A lower pose or path may exist, and only a few sorts of first reaction were searched. On a layer those were up to three sorts at what is left of the surface, and one attack on the inhibitor.", "known_errors": "Such calculations failed our test of whether they predict a measured selectivity. A kinetic rule, which we fixed beforehand, turned their energies into a call of growth on one surface, on the other, or with no selectivity. It was right for 22 of 50 published cases (44%), where always saying “no selectivity” is right for 25. Of the 25 selective cases it got 6 and had 3 backwards, and it called 9 of the other 25 selective. Where all the functionals agreed it was right for 19 of 38. On 24 further cases it got 11, as does that same guess. This tests the slabs, the energies and that rule together, and says nothing of any one energy's accuracy. The simpler comparisons of rates that are given here weren't tested themselves, and neither they nor the methods' agreement should be read as a forecast of whether or where a film grows. Each surface is one small, ideal patch, which is taken to stay as it is. A rate is that of the most reactive site that was found, however scarce, so a face with few such sites can seem as reactive as one with many. Steps, grain boundaries, dirt, later reactions, the precursor's decomposition in the gas and the growth of nuclei are left out, so a ratio of first steps' rates isn't a film's selectivity. This method's transition states missed our check against measurements: r²SCAN+rVV10 put 18 of 19, mostly of small molecules on silicon and metals, lower against the gas than experiments do, and was off by 0.38 eV on average (76% of their mean size, or 3.7 decades in a rate at 250 °C), and rev-vdW-DF2 by 0.30 eV (59%). A second check judged r²SCAN+rVV10's mean errors by pass marks that we fixed beforehand. Its measurements are mostly of small molecules, and its desorptions mostly of weakly bound ones, near 200 K. The 55 free-energy barriers to desorption from metals were 22% off, mostly too high, which passes, but is no better than guessing one value for all (rev-vdW-DF2 was 30% off, mostly too low, and misses). Without Au and Ag r²SCAN+rVV10's error is 32%, which would miss. The 31 on bare oxides and graphite were 18% off, which passes (rev-vdW-DF2 was 29% off, and misses). The 20 prefactors of desorption were 1.5 decades off, mostly too high, which only just passes, but is no better than guessing one value for all. The 16 free-energy barriers to a first reaction on metals were 26% off, mostly too low, which misses (rev-vdW-DF2 was 26% off, mostly too low, and misses). The 14 free-energy barriers to a layer's decomposition on metals were 51% off, mostly too high, which misses, and is no better than guessing one value for all (rev-vdW-DF2 was 50% off, and misses). The worst was four times too high, in a perfect layer that left its fragments no free site, and 3 more layers gave no value. The 10 chances that a precursor reacts at a collision were 4.2 decades off, too high in 8, which misses, and is no better than guessing one value for all (rev-vdW-DF2 was 4.0 decades off, too high in 8, and misses). About half of those references are our estimates from the dose that saturates a face, whereas the calculation is for its best site. The 12 chances that H₂ or CH₄ reacts at a collision with a metal were 1.6 decades off, too high in 12, which passes (rev-vdW-DF2 was 1.0 decades off, too high in 10, and passes). The 43 full layers' densities were 27% off, which misses. On metals the outcome was right for 42 of 43 molecules that react on heating, and 18 of 27 that leave whole, which misses. Another 5 of its slowest cases hadn't ended. No rate was checked for a precursor of Mo, Ru or Hf, on a native oxide, or for any precursor on a layer. The SiO₂ slab isn't in its lowest form. The values here count from the slab as it was prepared, unless they say otherwise.", "definitions": "Energies are electronic ones, in eV, with no zero-point term. A binding energy, a top and a reaction energy count from the surface and the molecule apart, and are negative where they lie lower. A reaction's top is its highest saddle, or what stands in for one, and its products may lie higher still. Its barrier is that top above the whole molecule's bound state, as it's given. No barrier was searched between that state and the gas or a path's start, so the desorption barrier is taken as the binding's size. A reaction's values are those of the site where its path was followed, and its product may lie lower at another. A table of the fastest reaction's rates takes each method's own fastest at each temperature. But on a layer each reaction's way in from the gas was followed too, and gives the top where it's the harder step. A layer's loss counts from the intact layer, with any co-reactant apart. It's that of one of the better-held molecules, so a weaker one may go sooner, and the last ones later. A method that has no value for it is given r²SCAN+rVV10's in the fates. Those and the uptakes are a freshly dosed layer's, before any co-reactant. A star marks what is bound to the surface, and ·H a molecule or ligand that has taken up a hydrogen.", "rates": {"about": "Rates are by transition-state theory, from each named method's energies on r²SCAN+rVV10's structures, with a value for each temperature. The spread is the range of the methods' logarithms. rev-vdW-DF2 and optB88-vdW are close kin, so their agreement shows little. Gases are ideal, with their translation, rigid rotation, symmetry number and spin. Calculated vibrations are r²SCAN+rVV10's harmonic ones, of the whole molecule and of the surface's light atoms that it engages. A small imaginary one counts as real, and any under 50 cm⁻¹ is raised to that. Estimated vibrations come from a rule of ours, which turns a gas's rigid motions into soft vibrations and is fitted to calculated ones, so their prefactors are only typical ones. On 919 calculated states, most of them outside that fit, it misses the free energy's thermal part by 12% on average (about 13-fold in a rate at 280 °C), and by far more with bulky ligands, so it's shifted to match a like calculated state where there is one. For a bulky precursor that is bonded or reacting on an insulator's layer, that shift instead comes from fits of ours to how tightly its structure is held, made on about 4,000 calculated states. With each face left out in turn, they miss those states' thermal part by 5% on average (about threefold in a rate at 250 °C). They're less sure in the most crowded states, and at a top that is no saddle. On a conductor's layer the same fits are used, and are less sure, since they were made on insulators. They're corrected there by half of their mean miss on the clean face, for that precursor or else for others. Every site is taken to cover 0.2 nm², to match the calculated one, to ignore its neighbours and to trap each molecule that strikes it while it's empty. Desorption follows from that by detailed balance. “At once” marks a constant over kT/h, about 10¹³ s⁻¹, where this theory fails and no spread is given. A reaction's rate is how fast an unreacted site is converted for good, if that were its only reaction. A product can fall back until its by-product leaves, or until a further step uses it up, which is assumed to take a second. Only the time that a site spends unreacted is counted, so a rate can exceed that step's. A reaction with no barrier, whose product lies below the bound molecule, is taken straight from the gas, with no wait as that molecule, so its rate is an upper limit. A layer's group that leaves as a molecule counts as lost only once it's in the gas. An H atom that splits off an arriving molecule on a metal is assumed not to return. The rate includes the wait for a molecule, so it can't exceed the collisions, and methods that all reach that limit may still differ on the barrier. Tunnelling, other conformers and a weakly bound molecule's free gliding are left out, so the spread isn't the whole error. These are single steps on an ideal face, and not rates of growth.", "celsius": [150, 250, 350], "pressures_Pa": {"precursor": 10, "inhibitor": 100, "co-reactant": 100}}, "surfaces": {"Mo(110)": {"is": "bare Mo(110)", "work_function_eV": {"r²SCAN+rVV10": 4.75}}, "SiO₂": {"is": "amorphous SiO₂ with 4.1 OH per nm²", "note": "This is one patch of 1.5 nm² of one glass, whose sites differ from each other and from other patches'. It has strained small rings, and hollows about 5 Å deep.", "slab's_band_edges_from_the_vacuum_eV": {"r²SCAN+rVV10": {"highest_filled": -8.15, "lowest_empty": -1.93}, "HSE06-D3(BJ)": {"highest_filled": -9.09, "lowest_empty": -1.75}}}}, "precursor_on_the_clean_surfaces": {"Mo(110)": {"cell": "1.54 nm², 88 atoms before the gas, 3×3 k-points and 510 eV", "whole_molecule": {"held_by": "4 bonds between its N and the face's Mo and 4 bonds between its Mo and the face's Mo", "shortest_distances_Å": {"its N to the face's Mo": 1.97, "its Mo to the face's Mo": 2.65}, "its_most_stretched_bond": "Mo–N, by 18%", "bader_charge_of_the_bound_molecule_e": -1.7, "binding_energy_eV": {"r²SCAN+rVV10": -5.3, "rev-vdW-DF2": -4.66, "optB88-vdW": -4.65, "spread": "0.65 eV (12%)"}, "vibrations": "calculated", "desorption": {"log10_prefactor_per_second_at_250_C": 24.0, "log10_rate_constant_per_second": {"r²SCAN+rVV10": [-39.7, -27.5, -19.2], "rev-vdW-DF2": [-32.1, -21.3, -14.1], "optB88-vdW": [-31.9, -21.2, -14.0], "spread": [7.8, 6.3, 5.2]}}}, "fastest_reaction_by_r²SCAN+rVV10_at_250_C": {"equation": "Mo(NtBu)₂(NMe₂)₂ → Mo(NtBu)(NMe₂)₂* + NtBu*", "sort": "scission of its Mo–NtBu bond", "lengths_at_its_top_Å": {"Mo–N, parting": 3.67}, "bader_charge_of_the_gas's_atoms_at_its_end_e": -1.91, "reaction_energy_eV": {"r²SCAN+rVV10": -6.19, "rev-vdW-DF2": -5.48, "optB88-vdW": -5.5, "spread": "0.71 eV (11%)"}, "vibrations": "calculated", "log10_prefactor_per_second_at_250_C": 13.8}, "other_reactions": [{"equation": "Mo(NtBu)₂(NMe₂)₂ → Mo(NtBu)₂(NMe₂)* + NMe₂*", "doubts": ["Some of these results are doubtful; see the notes after them."], "r²SCAN+rVV10": {"reaction_energy_eV": -5.79}, "notes_on_the_results": {"doubts": ["Its reaction energy is that of a lower form of the product, to which no way was calculated."]}}, {"equation": "Mo(NtBu)₂(NMe₂)₂ → C₁₂H₂₉MoN₄* + H*, by C–H scission", "doubts": ["Some of these results are doubtful; see the notes after them."], "r²SCAN+rVV10": {"reaction_energy_eV": -6.25}, "notes_on_the_results": {"doubts": ["Another proposed path, which might be lower, came to nothing in DFT.", "Its reaction energy is that of a lower form of the product, to which no way was calculated."]}}]}, "SiO₂": {"cell": "1.45 nm², 101 atoms before the gas, 1×1 k-points and 540 eV", "whole_molecule": {"held_by": "2 hydrogen bonds between its N and the face's H", "shortest_distances_Å": {"its N to the face's H": 1.77}, "bader_charge_of_the_bound_molecule_e": 0.15, "binding_energy_eV": {"r²SCAN+rVV10": -1.36, "rev-vdW-DF2": -1.24, "optB88-vdW": -1.6, "HSE06-D3(BJ)": -1.43, "ωB97M-V": -1.3, "spread": "0.36 eV (26%)"}, "vibrations": "calculated", "desorption": {"log10_prefactor_per_second_at_250_C": 21.2, "log10_rate_constant_per_second": {"r²SCAN+rVV10": [6.0, 8.9, 10.9], "rev-vdW-DF2": [7.5, 10.1, 11.9], "optB88-vdW": [3.1, 6.6, 8.9], "HSE06-D3(BJ)": [5.2, 8.3, 10.3], "ωB97M-V": [6.7, 9.5, 11.4], "spread": [4.4, 3.5, 3.0]}}}, "fastest_reaction_by_r²SCAN+rVV10_at_250_C": {"equation": "O–H* + Mo(NtBu)₂(NMe₂)₂ → O–Mo(NtBu)₂(NMe₂)* + HNMe₂", "doubts": ["Some of these results are doubtful; see the notes after them."], "sort": "exchange of its NMe₂ with the face's O–H", "reaction_energy_with_the_by_product_in_the_gas_eV": {"r²SCAN+rVV10": -1.48, "rev-vdW-DF2": -1.34, "optB88-vdW": -1.65, "HSE06-D3(BJ)": -1.62, "ωB97M-V": -1.53, "spread": "0.31 eV (21%)"}, "desorption_barrier_of_the_by_product_eV": {"r²SCAN+rVV10": 0.76, "rev-vdW-DF2": 0.64, "optB88-vdW": 0.73, "HSE06-D3(BJ)": 0.6, "ωB97M-V": 0.75, "spread": "0.16 eV (21%)"}, "vibrations": "calculated", "notes_on_the_results": {"doubts": ["No barrier was found on the path to its product, so its rate is an upper limit."]}}, "other_reactions": [{"equation": "O–H* + Mo(NtBu)₂(NMe₂)₂ → O–Mo(NtBu)(NHtBu)(NMe₂)₂*", "doubts": ["Some of these results are doubtful; see the notes after them."], "r²SCAN+rVV10": {"reaction_energy_eV": -1.75}, "notes_on_the_results": {"doubts": ["At 250 °C its product mostly falls back.", "Another proposed path, which might be lower, came to nothing in DFT."]}}]}}, "inhibitor_on_the_clean_surfaces": {"Mo(110)": {"cell": "1.12 nm², 64 atoms before the gas, 3×3 k-points and 510 eV", "whole_molecule": {"held_by": "1 bond between its N and the face's Mo and 9 bonds between its C and the face's Mo", "shortest_distances_Å": {"its N to the face's Mo": 2.08, "its C to the face's Mo": 2.2}, "its_most_stretched_bond": "C–N, by 6%", "bader_charge_of_the_bound_molecule_e": -1.15, "binding_energy_eV": {"r²SCAN+rVV10": -3.17, "rev-vdW-DF2": -2.86, "optB88-vdW": -2.65, "spread": "0.52 eV (16%)"}, "vibrations": "calculated", "desorption": {"log10_prefactor_per_second_at_250_C": 18.3, "log10_rate_constant_per_second": {"r²SCAN+rVV10": [-19.7, -12.4, -7.5], "rev-vdW-DF2": [-16.0, -9.4, -5.0], "optB88-vdW": [-13.6, -7.4, -3.3], "spread": [6.1, 5.0, 4.2]}}}, "fastest_reaction_by_r²SCAN+rVV10_at_250_C": {"equation": "pyridine → C₅H₄N* + H*, by C–H scission", "doubts": ["Some of these results are doubtful; see the notes after them."], "sort": "scission of one of its C–H bonds", "lengths_at_its_top_Å": {"C–H, parting": 1.66}, "bader_charge_of_the_gas's_atoms_at_its_end_e": -1.78, "reaction_energy_eV": {"r²SCAN+rVV10": -3.29, "rev-vdW-DF2": -2.95, "optB88-vdW": -2.74, "spread": "0.55 eV (17%)"}, "vibrations": "calculated", "log10_prefactor_per_second_at_250_C": 13.4, "notes_on_the_results": {"doubts": ["By r²SCAN+rVV10 at 250 °C its H could return within a second, so its rate holds only if that H is carried off."]}}}, "SiO₂": {"cell": "1.45 nm², 101 atoms before the gas, 1×1 k-points and 540 eV", "whole_molecule": {"held_by": "1 hydrogen bond between its N and the face's H", "shortest_distances_Å": {"its N to the face's H": 1.55}, "bader_charge_of_the_bound_molecule_e": 0.1, "binding_energy_eV": {"r²SCAN+rVV10": -1.17, "rev-vdW-DF2": -1.15, "optB88-vdW": -1.32, "HSE06-D3(BJ)": -1.28, "ωB97M-V": -1.12, "spread": "0.20 eV (17%)"}, "vibrations": "calculated", "desorption": {"log10_prefactor_per_second_at_250_C": 16.7, "log10_rate_constant_per_second": {"r²SCAN+rVV10": [3.8, 6.3, 7.9], "rev-vdW-DF2": [4.1, 6.5, 8.1], "optB88-vdW": [2.1, 4.9, 6.8], "HSE06-D3(BJ)": [2.5, 5.3, 7.1], "ωB97M-V": [4.4, 6.7, 8.3], "spread": [2.3, 1.8, 1.5]}}}, "reactions": "None was found, of the sorts that are searched."}}, "inhibitor_layers": {"Mo(110)": {"form": "a layer of C₅H₄N from pyridine, held by N–Mo and C–Mo bonds (pyridine → C₅H₄N* + ½ H₂)", "molecules_in_the_cell": 7, "molecules_per_nm2": 4.6, "height_Å": 5.1, "bonds_to_the_face": {"C–Mo": {"for_each_molecule": 2.7, "mean_Å": 2.32}, "N–Mo": {"for_each_molecule": 2.3, "mean_Å": 2.28}}, "share_of_the_face_hidden_from_above": 0.93, "widest_opening_from_above_Å": 1.1, "widest_opening_with_one_missing_Å": 1.5, "energy_of_adding_the_first_eV": {"r²SCAN+rVV10": -2.46, "rev-vdW-DF2": -2.28, "optB88-vdW": -2.1, "spread": "0.36 eV (15%)"}, "loss_by_H₂": {"equation": "C₅H₄N* + H₂ → pyridine + H*", "doubts": ["Some of these results are doubtful; see the notes after them."], "reaction_energy_with_the_by_product_in_the_gas_eV": {"r²SCAN+rVV10": 0.96, "rev-vdW-DF2": 0.82, "optB88-vdW": 0.85, "spread": "0.14 eV (15%)"}, "vibrations": "calculated", "log10_rate_per_molecule_per_second": {"r²SCAN+rVV10": [-11.6, -5.9, -2.1], "rev-vdW-DF2": [-7.7, -2.7, 0.4], "optB88-vdW": [-7.2, -2.4]}, "notes_on_the_results": {"doubts": ["Its path passes through a minimum at -1.45 eV in r²SCAN+rVV10, and its rate includes the wait there, with another state's vibrations standing in for that minimum's.", "Its saddle is DFT's version of a proposed path's top, and wasn't joined to the reactants and the product, so a higher one may lie on the way.", "The saddle relaxes back to a split H₂, whose energy is known only in r²SCAN+rVV10. The other methods' rates shift that by their median difference in 35 like losses on this face.", "The layer is crowded, in that its weakest molecule gains 1.4 eV less than a lone one in r²SCAN+rVV10. Any one molecule's loss can relieve that, so a fast loss may only thin the layer."]}}}, "SiO₂": {"form": "a layer of whole pyridine molecules (pyridine → pyridine*)", "doubts": ["Some of these results are doubtful; see the notes after them."], "molecules_in_the_cell": 3, "molecules_per_nm2": 2.1, "height_Å": 2.8, "hydrogen_bonds": {"the face's O–H to its N": {"for_each_molecule": 1.0, "mean_Å": 1.63}}, "share_of_the_face_hidden_from_above": 0.55, "widest_opening_from_above_Å": 5.6, "widest_opening_with_one_missing_Å": 5.7, "face's_protons_left_in_the_cell": {"O–H": 6}, "energy_of_adding_the_first_eV": {"r²SCAN+rVV10": -1.17, "rev-vdW-DF2": -1.15, "optB88-vdW": -1.32, "HSE06-D3(BJ)": -1.28, "ωB97M-V": -1.12, "spread": "0.20 eV (17%)"}, "notes_on_the_results": {"doubts": ["By r²SCAN+rVV10 this form wouldn't be taken up in 100 s at 100 Pa and then stay for a second, between 100 and 300 °C, so the layer may not form.", "The layer that we call full hides 55% of the face, not counting the face's own groups, and has an opening 5.6 Å wide. One more molecule can be added, and only our criterion on its energy stops the layer there."]}}}, "precursor_on_a_full_layer": {"Mo(110)": {"cell": "1.54 nm², with 158 atoms in the slab and its layer, 2×2 k-points and a cutoff of 510 eV", "not_searched": ["The clean face's reaction Mo(NtBu)₂(NMe₂)₂ → C₁₂H₂₉MoN₄* + H*, by C–H scission wasn't searched here."], "whole_molecule": {"held_by": "no bond or hydrogen bond, going by distances", "shortest_distances_Å": {"its H to an inhibitor's H": 2.24}, "height_of_its_Mo_above_the_undisturbed_layer's_highest_heavy_atom_Å": 3.8, "bader_charge_of_the_bound_molecule_e": 0.0, "binding_energy_eV": {"r²SCAN+rVV10": -0.79, "rev-vdW-DF2": -0.65, "optB88-vdW": -0.98, "spread": "0.33 eV (42%)"}, "vibrations": "estimated", "desorption": {"log10_rate_constant_per_second": {"r²SCAN+rVV10": [11.7, "at once", "at once"], "rev-vdW-DF2": ["at once", "at once", "at once"], "optB88-vdW": [9.3, 11.3, 12.7]}}}}, "SiO₂": "It wasn't calculated, since this layer isn't shown to stay at any of these temperatures, by any of the methods."}, "precursor_on_a_layer_with_one_molecule_missing": {"Mo(110)": {"cell": "1.54 nm², with 148 atoms in the slab and its layer, 2×2 k-points and a cutoff of 510 eV", "not_searched": ["The clean face's reaction Mo(NtBu)₂(NMe₂)₂ → C₁₂H₂₉MoN₄* + H*, by C–H scission wasn't searched here."], "whole_molecule": {"held_by": "no bond or hydrogen bond, going by distances", "shortest_distances_Å": {"its H to an inhibitor's H": 2.25}, "height_of_its_Mo_above_the_undisturbed_layer's_highest_heavy_atom_Å": 4.1, "bader_charge_of_the_bound_molecule_e": 0.01, "binding_energy_eV": {"r²SCAN+rVV10": -0.86, "rev-vdW-DF2": -0.79, "optB88-vdW": -1.15, "spread": "0.36 eV (42%)"}, "vibrations": "estimated", "desorption": {"log10_prefactor_per_second_at_250_C": 19.7, "log10_rate_constant_per_second": {"r²SCAN+rVV10": [10.7, 12.5, "at once"], "rev-vdW-DF2": [11.6, "at once", "at once"], "optB88-vdW": [7.3, 9.7, 11.3], "spread": [4.3, null, null]}}}}, "SiO₂": "It wasn't calculated, since this layer isn't shown to stay at any of these temperatures, by any of the methods."}, "comparison": {"about": "These are calculated steps on ideal slabs, and no forecast of whether or where a film grows, even where the methods agree. A rule that we built on such steps called 22 of 50 published cases of selective deposition rightly (44%), where always saying “no selectivity” gets 25. What follows comes from the same states as the rates above. The precursor's uptake is how often an empty site gains it for at least a second. Where the bound molecule stays that long, every collision is assumed to count, less any that a calculated saddle before that state turns back. Otherwise it's the collisions times the chance of its likeliest reaction that leaves its central atom there. It has a range where a product can fall back or carry that atom off, or where the whole molecule, if it ignored its neighbours, would fill most sites but leaves within a second, as the further step that uses that state up takes a second or no time. Where r²SCAN+rVV10 has a by-product leave within that second, its calculated exit is the further step, and gives no range. By our own criterion the inhibitor stays where a lone molecule takes the layer's form within 100 s at 100 Pa, and then can't return to the gas within a second. A form that loses an H to a metal, or an acidic one to a bare metallic nitride's N or a metal's adsorbed O (whose hop to the metal is assumed), stays instead unless it's over 0.2 eV uphill in free energy, with that H adsorbed or gone as H₂ at 0.1 Pa, and always where we lack the H's energy. The layer is then taken to be complete, unless heat removes one of its molecules, or takes one over the top of a scission on a metal (other than a β hydrogen's), within a second, which may only thin it, and the precursor then has no rate. Nor has it where a form that wouldn't last crosses such a top, or loses one of two fragments other than H, sooner than it returns to the gas. Otherwise, where no form stays the surface is taken to be clean, though a few molecules may still break there, and where only another form does, whose layer wasn't calculated, the precursor has no rate. A layer is full by our own cut-off on what a further molecule gains, and a missing molecule's site is as it was before the inhibitor came. Further bonds, cross-links and reactions of a molecule's leftover ligands are left out, and only a few sorts of loss were searched. A form that has given off a by-product is assumed not to return, though on a hydroxylated oxide it might, by taking a neighbouring OH's proton.", "the_inhibitor's_fate": {"Mo(110)": {"note": "These leave out its decomposition, which has no calculated rate.", "r²SCAN+rVV10": ["stays unless it decomposes", "stays unless it decomposes", "stays unless it decomposes"], "rev-vdW-DF2": ["stays unless it decomposes", "stays unless it decomposes", "stays unless it decomposes"], "optB88-vdW": ["stays unless it decomposes", "stays unless it decomposes", "stays unless it decomposes"]}, "SiO₂": {"r²SCAN+rVV10": ["doesn't stay", "doesn't stay", "doesn't stay"], "rev-vdW-DF2": ["doesn't stay", "doesn't stay", "doesn't stay"], "optB88-vdW": ["doesn't stay", "doesn't stay", "doesn't stay"], "HSE06-D3(BJ)": ["doesn't stay", "doesn't stay", "doesn't stay"], "ωB97M-V": ["doesn't stay", "doesn't stay", "doesn't stay"]}}, "log10_of_the_precursor's_uptake_on_Mo(110)_over_that_on_SiO₂": {"without the inhibitor": {"r²SCAN+rVV10": [0.0, 0.0, 0.0], "rev-vdW-DF2": [0.0, 0.0, 0.0], "optB88-vdW": [0.0, 0.0, 0.0], "spread": [0.0, 0.0, 0.0]}}, "at_250_C": {"the inhibitor": "By r²SCAN+rVV10, on Mo(110) the inhibitor stays unless it decomposes, and on SiO₂ it doesn't stay. On Mo(110) no rate is given for the layer's loss by heat. The film's own surface is like Mo(110), so in this model further doses of the inhibitor would fare on the film as they do there.", "without the inhibitor": "By r²SCAN+rVV10, on Mo(110) the precursor binds by 5.3 eV and stays, and is assumed to be taken up at every collision, which is an upper limit, as any barrier on its way in is left out. On SiO₂ the precursor is taken up by reacting (O–H* + Mo(NtBu)₂(NMe₂)₂ → O–Mo(NtBu)₂(NMe₂)* + HNMe₂), at about 10^4 s⁻¹. On SiO₂ DFT didn't search for a barrier on the way to that path's start, so the rate may be too high. Its calculated uptake is within tenfold on the two by all 3 methods. It's over 1 s⁻¹ on both by all 3 methods."}}}